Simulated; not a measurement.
{"formula": "RbSrMgBr5", "space_group": "C2/c", "property": "Bader charges", "method": {"name": "r²SCAN+rVV10, with Bader's analysis of the density", "program": "our DFT code", "known_error": "In our tests on over 100 crystals, our DFT code's and VASP's mean charges of an element differed by 0.01 e in the median, and by about 0.3 e at most, in perchlorates, where our DFT code's match a calculation with all the electrons."}, "notes": ["A Bader charge is not an oxidation state: in a salt it's usually smaller, and in an alloy it also counts how the atoms share the space.", "Our own script averages the atoms' charges, and gives any maximum of the density on a bond between two like atoms of a non-metal or metalloid to those atoms.", "The remaining notes are on the crystal's structure and ground state.", "The gap of a halide in r²SCAN+rVV10 is typically 25 to 35% too narrow, by our tests."], "values": {"mean_charges_e": {"Rb": 0.87, "Sr": 1.6, "Mg": 1.7, "Br": -0.83}, "mean_basin_volumes_Å3": {"Rb": 30.5, "Sr": 19.5, "Mg": 6.5, "Br": 46.7}}, "structure": {"cell": {"a": 9.553, "b": 13.034, "c": 10.387, "beta": 112.65}, "sites": [["Rb", "4e", 0, 0.3551, 0.25], ["Sr", "4a", 0, 0, 0], ["Mg", "4e", 0, 0.6841, 0.25], ["Br", "4e", 0, 0.1017, 0.25], ["Br", "8f", 0.1279, 0.209, 0.6287], ["Br", "8f", 0.1722, 0.4288, 0.9427]], "relaxed_in": "r²SCAN+rVV10", "starting_structure": "a calculated one from the Alexandria database"}, "ground_state": {"method": "r²SCAN+rVV10", "program": "our DFT code", "energy_above_hull_meV_per_atom": 76, "magnetic_order": "none"}, "notes_on_the_results": {"notes": ["The basins leave out 3% of the cell, where the density is under 0.001 electrons per bohr³."]}, "run_times": {"this_property": ["Our DFT code, r²SCAN+rVV10 single point with Bader charges (16 atoms, 84 k-points): 30 s on 16 vCPUs (Intel Xeon)."]}}